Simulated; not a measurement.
{"formula": "La5Mg8Sn8", "space_group": "C2/m", "property": "relaxed structure and formation energy", "method": {"name": "r²SCAN", "program": "dft", "known_error": "On alloys and other crystals with few anions or none in our tests, it missed measured formation enthalpies by 0.05 eV per atom and volumes by 1.5% on average. Its competing phases and elements may have used any of our builds. Put on one zero, their energies agreed within 0.13 meV per atom in nine of ten, but about one magnetic run in fifty ended in another state."}, "notes": ["A learned potential took the relaxation's first steps, and DFT finished it. No distortion of lower symmetry was looked for, except any that an order of spins or orbitals brings, so the crystal may be unstable against one.", "The values with spin–orbit coupling rest on a further run, with no atom moved. All the others leave it out.", "The hull is built from a list of measured and predicted phases of these elements, in the same method. Most of those were relaxed by a learned potential and then loosely by DFT, which in a few left the potential's cell as it was.", "The states at the Fermi level are averaged over about 0.1 eV.", "A label such as La1 counts that element's sites, in the structure's order.", "The formation energy is relative to double hcp La, hcp Mg and grey Sn.", "Our list of phases has no other structure of this formula, so none was compared.", "r²SCAN puts grey tin, the reference for Sn, about 0.1 eV per atom too far below white tin, the metal (against the real difference in Mehl et al., arXiv:2010.07168). So a metal's formation energy can be about 0.1 eV too high for each Sn atom, as our fit to measured intermetallics also finds, with a wide scatter. That changes its energy above the hull only where elemental Sn is a competing phase."], "structure": {"cell": {"a": 17.597, "b": 4.818, "c": 14.045, "beta": 92.59}, "sites": [["La", "2a", 0, 0, 0], ["La", "4i", 0.3939, 0, 0.2497], ["La", "4i", 0.4036, 0, 0.5651], ["Mg", "4i", 0.0724, 0, 0.2522], ["Mg", "4i", 0.2007, 0, 0.5675], ["Mg", "4i", 0.2844, 0, 0.7692], ["Mg", "4i", 0.319, 0, 0.9935], ["Sn", "4i", 0.0389, 0, 0.5938], ["Sn", "4i", 0.1629, 0, 0.8931], ["Sn", "4i", 0.2243, 0, 0.3618], ["Sn", "4i", 0.4385, 0, 0.8496]], "relaxed_in": "r²SCAN", "before_relaxation": {"source": "a guess, made by putting other elements into another crystal's structure, and relaxing or resizing it with learned potentials", "space_group": "C2/m", "cell": {"a": 17.492, "b": 4.787, "c": 14.125, "beta": 92.26}, "sites": [["La", "2a", 0, 0, 0], ["La", "4i", 0.3915, 0, 0.2496], ["La", "4i", 0.4044, 0, 0.5695], ["Mg", "4i", 0.0684, 0, 0.2502], ["Mg", "4i", 0.201, 0, 0.5688], ["Mg", "4i", 0.2848, 0, 0.7706], ["Mg", "4i", 0.3196, 0, 0.9948], ["Sn", "4i", 0.04, 0, 0.5938], ["Sn", "4i", 0.1626, 0, 0.8918], ["Sn", "4i", 0.2204, 0, 0.3627], ["Sn", "4i", 0.4397, 0, 0.8486]]}}, "values": {"formation_energy_eV_per_atom": -0.637, "energy_above_hull_meV_per_atom": 1, "cohesive_energy_eV_per_atom": 3.47, "band_gap_eV": 0.0, "states_at_fermi_level_per_eV_per_atom": 0.32, "unenhanced_sommerfeld_coefficient_mJ_per_K2_per_mol_of_atoms": 0.75, "density_g_per_cm3": 5.13, "volume_Å3_per_atom": 28.32, "magnetic_order": "none", "formation_energy_with_spin_orbit_eV_per_atom": -0.64, "band_gap_with_spin_orbit_eV": 0.0, "states_at_fermi_level_with_spin_orbit_per_eV_per_atom": 0.32, "dimensions_of_bonding": 3, "is_polar": false, "nearest_neighbours_Å": {"Mg–Sn": 2.8, "La–Sn": 3.26}, "neighbours": {"La1": "6 Sn (2 at 3.30 and 4 at 3.35 Å) and 2 Mg at 3.71 Å", "La2": "6 Sn at 3.26 to 3.44 Å and 1 Mg at 3.78 Å", "La3": "6 Sn (2 at 3.40, 2 at 3.47 and 2 at 3.48 Å), 6 Mg at 3.51 to 3.63 Å and 1 La at 3.93 Å [1 more Sn at 4.01 Å]", "Mg1": "4 Sn (2 at 2.80, 1 at 2.98 and 1 at 3.02 Å), 2 Mg at 3.51 Å and 3 La (2 at 3.53 and 1 at 3.71 Å)", "Mg2": "4 Sn (1 at 2.89, 2 at 2.90 and 1 at 2.94 Å), 1 Mg at 3.13 Å and 3 La (2 at 3.51 and 1 at 3.57 Å) [2 more Mg at 3.56 Å]", "Mg3": "4 Sn (1 at 2.82, 1 at 2.89 and 2 at 3.03 Å), 4 Mg (1 at 3.13, 1 at 3.18 and 2 at 3.51 Å) and 1 La at 3.63 Å", "Mg4": "4 Sn (2 at 2.90, 1 at 2.98 and 1 at 3.03 Å), 3 Mg (1 at 3.18 and 2 at 3.43 Å) and 1 La at 3.78 Å", "Sn1": "2 Mg at 2.89 and 2.98 Å, 1 Sn at 2.91 Å and 6 La (2 at 3.40, 2 at 3.43 and 2 at 3.47 Å)", "Sn2": "4 Mg (1 at 2.82, 2 at 2.90 and 1 at 3.03 Å) and 3 La (2 at 3.26 and 1 at 3.30 Å)", "Sn3": "6 Mg at 2.90 to 3.03 Å and 3 La (1 at 3.44 and 2 at 3.48 Å) [1 more La at 4.16 Å]", "Sn4": "4 Mg (2 at 2.80, 1 at 2.89 and 1 at 2.98 Å) and 3 La (1 at 3.32 and 2 at 3.35 Å) [1 more La at 4.01 Å]"}, "lowest_mixture_of_other_formulas": [{"formula": "La4Mg5Sn6", "space_group": "Cmc2_1", "share_of_atoms": 0.625, "formation_energy_eV_per_atom": -0.69, "structure_is_from": "Alexandria"}, {"formula": "La4Mg7Sn6", "space_group": "C2/m", "share_of_atoms": 0.304, "formation_energy_eV_per_atom": -0.622, "structure_is_by_analogy": true}, {"formula": "Mg2Sn", "space_group": "Fm-3m", "share_of_atoms": 0.071, "formation_energy_eV_per_atom": -0.26, "structure_is_from": "the Materials Project"}], "energy_above_that_mixture_meV_per_atom": 1}, "notes_on_the_results": {"notes": ["The relaxed crystal is itself among the listed phases, one built by analogy with a form of Ce₅Mg₈Ge₈.", "No lower state came from starting with parallel or opposed spins."]}, "run_times": {"relaxation_and_ground_state": ["The learned potential PET-MAD, first guess at the structure, which DFT may not use (21 atoms): 9 s on 4 vCPUs (Intel Xeon).", "r²SCAN single point, 12 runs: from 11 s (21 atoms, 81 k-points, light settings) to 44 s (42 atoms, 40 k-points, spin-polarised, light settings) on 16 vCPUs (AMD EPYC), summing to 5.1 min.", "r²SCAN relaxation (21 atoms, 80 k-points, 5 steps): 37 s on 16 vCPUs (AMD EPYC).", "r²SCAN single point with band energies (21 atoms, 96 k-points, bands at 131 k-points): 50 s on 16 vCPUs (AMD EPYC).", "r²SCAN single point with density of states (21 atoms, 40 k-points, 320-point k-mesh for the density of states): 28 s on 16 vCPUs (AMD EPYC).", "r²SCAN+SOC single point with density of states (21 atoms, 40 k-points, 320-point k-mesh for the density of states): 98 s on 16 vCPUs (AMD EPYC).", "Together these used 2.3 vCPU-hours."]}}